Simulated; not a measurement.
{"formula": "Zr4Cr4Si7", "space_group": "I4/mmm", "property": "electric field gradients and quadrupole couplings", "method": {"name": "r²SCAN", "program": "dft", "known_error": "In our tests on 74 crystals, none a known magnet or with a U, 83 quadrupole couplings lay typically 10% from the measured ones, but small ones can be far off, and in four salts with nearly degenerate d orbitals Fe's Mössbauer splittings were mostly 1.6 to 3 times too large."}, "notes": ["The gradients are for atoms at rest. Vzz is the tensor's principal value of largest size. A coupling is the size of eQVzz/h, for the isotope's tabulated quadrupole moment Q (Stone, IAEA, INDC(NDS)-0833, 2021). A site's number counts its element's sites in the structure's order.", "The gradients are those of the magnetic state, whose order, uneven filling of the orbitals or slight distortion can give a site a gradient or an asymmetry that the structure's symmetry forbids. Where it makes a site's atoms differ, the largest is given. An NQR line leaves out the hyperfine field of that order, which would split it.", "The remaining notes are on the crystal's structure and ground state.", "r²SCAN puts the magnetic metals Cr, Fe and Co too low in energy beside many of their compounds, so one that has been made can seem unstable, most of all where that element is among its competing phases.", "r²SCAN can give a metal moments that are too large, or that the real one lacks, and can choose the wrong order."], "structure": {"cell": {"a": 13.378, "c": 5.129}, "sites": [["Zr", "8h", 0.3636, 0.3636, 0], ["Zr", "8i", 0.1944, 0, 0], ["Cr", "16k", 0.1479, 0.6479, 0.25], ["Si", "4e", 0, 0, 0.2494], ["Si", "8h", 0.2056, 0.2056, 0], ["Si", "8i", 0.4113, 0, 0], ["Si", "8j", 0.2115, 0.5, 0]], "relaxed_in": "r²SCAN", "starting_structure": "a calculated one from the Materials Cloud three-dimensional crystals database, as copied in the data set Massive Atomic Diversity"}, "values": {"sites": {"Zr1": {"Vzz_1e21_V_per_m2": 4.17, "asymmetry": 0.04, "isotope": "91Zr", "quadrupole_coupling_size_MHz": 17.7, "highest_NQR_line_MHz": 5.32}, "Zr2": {"Vzz_1e21_V_per_m2": 4.23, "asymmetry": 0.02, "isotope": "91Zr", "quadrupole_coupling_size_MHz": 18.0, "highest_NQR_line_MHz": 5.4}, "Cr": {"Vzz_1e21_V_per_m2": -0.93, "asymmetry": 0.4, "Vzz_axis": "along c (towards a neighbouring Cr)", "isotope": "53Cr", "quadrupole_coupling_size_MHz": 3.39, "highest_NQR_line_MHz": 1.74}, "Si1": {"Vzz_1e21_V_per_m2": 3.74, "asymmetry": 0.0}, "Si2": {"Vzz_1e21_V_per_m2": -3.03, "asymmetry": 0.38}, "Si3": {"Vzz_1e21_V_per_m2": 4.27, "asymmetry": 0.21}, "Si4": {"Vzz_1e21_V_per_m2": -2.94, "asymmetry": 0.14}}}, "ground_state": {"method": "r²SCAN", "program": "dft", "energy_above_hull_meV_per_atom": 26, "magnetic_order": "antiferromagnetic"}, "notes_on_the_results": {"notes": ["By Löwdin's projections, Cr's d orbitals hold 5.24 electrons, and dxy + dx²−y² − (dxz + dyz)/2 − dz² is +0.15, with z along the axis of Vzz. These counts move charge from anions to cations, so they compare only between sites with like neighbours, and to about 0.03 electron. A positive imbalance makes Vzz more positive, but uneven p orbitals, which aren't counted, often outweigh it.", "At Zr1, Zr2, Si1, Si2, Si3 and Si4, a coarser mesh of k-points may change the gradient by up to a quarter, or by 0.04 × 10²¹ V/m² where it is small."]}, "run_times": {"this_property": ["r²SCAN single point with electric field gradients, 2 runs (60 atoms, spin-polarised): 59 s (72 k-points) and 71 s (108 k-points) on 16 vCPUs (AMD EPYC).", "r²SCAN single point (60 atoms, 108 k-points, spin-polarised): 2.4 min on 16 vCPUs (AMD EPYC).", "Together these used 72 vCPU-minutes."]}}